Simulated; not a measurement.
{"formula": "NaPO3NH3", "space_group": "P6_3", "property": "point defect", "of": {"defect": "interstitial N"}, "method": {"name": "HSE06 supercell at one k-point, with the atoms held where r²SCAN left them after a search in PBEsol, and corrected for its size", "program": "VASP 6.6.1, with our DFT code for the band gap and the permittivities, and pydefect 0.10.1 for the correction"}, "notes": ["Charges from +1 to −3 were calculated, in a supercell of 108 atoms whose images lie 9.9 Å apart. There, at one mean-value k-point, away from Γ, VASP relaxed 22 defect structures with PBEsol, and then, with r²SCAN, the best at each charge that the defect held. A relaxation stops, often at its first step in the second functional, once it is predicted to gain under 4 meV more in the first or 8 meV in the second, and that gain is counted. One that runs out of steps may have up to 50 meV left. The size correction (after Kumagai and Oba) uses a static permittivity of 4.4 to 5.6 by axis.", "Each charge's spin was chosen at a k-point that splits degenerate levels, and in PBEsol unless another came close there, so a higher one may be the true one. Only its likeliest places were calculated, so a lower one may have been missed. Only the nearest neighbours are listed, so longer bonds may be left out.", "The remaining notes are on the crystal's structure and ground state.", "The gap in r²SCAN is typically 20 to 30% too narrow, by our tests."], "caution": "Some of these results are doubtful; see the notes after them.", "structure": {"cell": {"a": 5.743, "c": 5.995}, "sites": [["Na", "2a", 0, 0, 0], ["P", "2b", "1/3", "2/3", 0.1901], ["O", "6c", 0.1495, 0.3739, 0.2485], ["N", "2b", "1/3", "2/3", 0.8923], ["H", "6c", 0.1549, 0.6473, 0.8314]], "relaxed_in": "r²SCAN", "starting_structure": "a calculated one from the Materials Project"}, "values": {"host_band_gap_eV": 7.06, "stable_charges": null, "transition_levels": [{"charges": "+1/0", "above_valence_band_eV": 2.17, "below_conduction_band_eV": 4.9}, {"charges": "0/-1", "above_valence_band_eV": 3.64, "below_conduction_band_eV": 3.42}, {"charges": "-1/-3", "above_valence_band_eV": 5.28, "below_conduction_band_eV": 1.78}]}, "ground_state": {"method": "r²SCAN", "program": "our DFT code", "energy_above_hull_meV_per_atom": 0, "magnetic_order": "none"}, "notes_on_the_results": {"notes": ["VASP then ran HSE06 on five of the defect's structures and on the perfect cell, with the atoms held. Those are the states that were stable in r²SCAN or might become so, and the hybrid hasn't tested any other charge. The valence-band top is the perfect cell's highest level, moved by r²SCAN's step from its k-point to the true top, and the gap of 7.1 eV is HSE06's by our DFT code.", "The study in r²SCAN has these doubts. A separate search, for the crystal's doping limits, found this defect lower, with a formation energy at the valence-band top of −0.63 eV at a charge of +3 and 0.60 eV at +2. So which charges are stable isn't settled, nor is any level or energy that this undercuts. The hybrid ran only on its structures, so a level beside a charge of +3 and +2 isn't settled here either.", "As the Fermi level rises through the gap, the defect's charge seems to go from +1 to 0, then −1, then −3. (+1/0) lies 2.17 eV above the valence-band top and 4.90 eV below the conduction-band bottom. (0/−1) lies 3.64 eV above the valence-band top and 3.42 eV below the conduction-band bottom. (−1/−3) lies 5.28 eV above the valence-band top and 1.78 eV below the conduction-band bottom. It takes more than one electron at once (negative U), and there the charge −2 lies 0.83 eV higher.", "Counting from the valence-band top, the study from r²SCAN's energies, in the same gap, has (+1/0) at 2.22 eV; (0/−1) at 3.67 eV; (−1/−3) at 5.13 eV.", "At a charge of −3, it has 1 H at 1.02 Å and 1 P at 1.58 Å, and one O atom has moved 1.9 Å away from it. At a charge of −1, it has 2 H at 1.01 Å, and 2 H atoms have moved 0.8 Å off their sites. At a charge of 0, with one unpaired electron and 90% of the atoms' spin on two N, it has 2 H at 1.02 to 1.04 Å, and 2 H atoms have moved 1.2 to 1.5 Å off their sites. At a charge of +1, it has 2 H at 1.03 to 1.08 Å and 1 N at 1.23 Å, and 2 H atoms have moved 1.4 to 1.7 Å off their sites.", "At a charge of +1, HSE06 leaves a force of 1.2 eV/Å, net of any in the perfect cell, on an atom, so that state might gain up to some tenths of an eV by relaxing.", "HSE06 often makes so wide a gap too narrow, by a few tenths of an eV or, in the widest, by over 2 eV, so levels may lie further from one edge or both than is given, and one just inside the true gap may be missed."], "on_the_method": {"known_error": "This sort of defect wasn't checked systematically, but donors' levels deeper than 0.1 eV were 0.3 eV from measured ones on average, and anion vacancies' 0.5 eV."}}, "run_times": {"this_property": ["Our DFT code, r²SCAN single point (18 atoms, 4×4×4 k-mesh): 7 s on 4 vCPUs (AMD EPYC).", "Our DFT code, HSE06 single point (18 atoms, 4×4×4 k-mesh): 22 s on 16 vCPUs (AMD EPYC).", "Our DFT code, r²SCAN single point with band energies (18 atoms, 5×5×5 k-mesh, bands at 4 k-points): 12 s on 4 vCPUs (AMD EPYC).", "Our DFT code, r²SCAN DFPT Γ-point phonons, permittivity and Born charges with their ground state (18 atoms, 4×4×4 k-mesh, further k-points of its own for the field's response): 21 s on 16 vCPUs (AMD EPYC).", "pydefect, finite-size charge corrections, 30 runs: 2 to 4 s each on 4 vCPUs, summing to 81 s.", "Its runs, timed or not, include those on the perfect crystal, and the semilocal search for the defect's structures."]}}